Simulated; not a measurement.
{"material": "amorphous Ti₀.₉Mg₀.₁O₁.₉ on InP", "family": "amorphous insulators on silicon, germanium and other cubic channels", "design": {"channel": "InP", "host": "Ti", "guest": "Mg", "share": 0.1, "nitrogen": 0}, "what": "one cell of amorphous Ti₀.₉Mg₀.₁O₁.₉", "formula": "Mg4Ti33O70", "method": "Quenched from the melt with the learned potential PET-MAD, which also gave the vibrations, and relaxed with its cell in r²SCAN (our DFT code). The gap with vibrations is from one snapshot, so its difference from the gap at rest is noisy. A gap is at Γ. It passes over one filled level for every 20 anions, and up to as many empty ones that are spread over fewer than ten atoms. The number of empty levels that are passed over is 2 in r²SCAN, 0 in HSE06, and in dielectric-dependent PBE0 0 at rest and 1 in the snapshot. So those four gaps may not all end on the same level. With no empty level passed over in each, and the same filled ones, the gaps would be 3.25, 4.45, 4.90 and 4.41 eV. Our DFT code is version 0.2.0, and VASP is version 6.6.1, in our patched build r10. PET-MAD gives forces in two ways, as the gradient of its energy and by a quicker direct prediction, which needn't agree with it. This cell was quenched with the gradient, and the glasses in the method's own check against measurements with the direct forces. The optical permittivity is from r²SCAN in VASP.", "check_against_measurements": {"summary": "This method failed its check, against internal photoemission from one group on 12 channels and photoemission from seven groups on silicon. Between channels, a change in the insulator's conduction edge over the channel's valence edge was 0.68 eV off (root mean square), where 0.5 was allowed and predicting no change gives 0.70. A change of insulator was 0.69 eV off for electrons, against 0.64, and 0.87 for holes, against 0.92. Without silica, both were about twice as far off as predicting no change. Against internal photoemission, the conduction edges of insulators other than silica lay 0.5 eV too low on silicon, on average, and 0.5 eV too high on germanium. Barriers for holes were 0.7 eV too high on average, and Al₂O₃'s and HfO₂'s on silicon 0.9 to 2.3 eV too high. Nine of the alloy channels weren't compared, SiGe among them. The channel's gap, which the barrier for electrons subtracts, is unchecked, as are the density, the permittivity and the bonds.", "properties": {}}, "caveats": ["By our own rule, a cell is partly crystallised if its cations' strongest Bragg peak is over half a perfect crystal's. Glassy ones have 0.15 to 0.4 of it, and some lie between.", "The hybrid's gaps of these glasses can miss those of real films by about 2 eV either way. Silica's is 9.9 eV against a measured 8.9 (Afanas'ev and Stesmans, 2000)."], "quench_ps": 14.1, "partly_crystallised": false, "density_g_cm3": 3.319, "optical_permittivity_zz": 4.611, "gap_ev": {"r2scan": 3.413, "hse06": 4.45, "dielectric_dependent_pbe0": 4.896, "dielectric_dependent_pbe0_with_vibrations": 4.571}, "cations": {"Mg": {"anions_around": 5.0, "median_bond_angstrom": 2.054}, "Ti": {"anions_around": 5.333, "median_bond_angstrom": 1.909}}, "largest_force_left_ev_angstrom": 0.06, "structure_from_learned_potential": {"lattice_angstrom": [[11.223, 0.0, 0.0], [0.0, 11.223, 0.0], [0.0, 0.0, 11.223]], "sites_fractional": [["Ti", 0.9055, 0.2077, 0.9715], ["O", 0.5567, 0.9517, 0.8022], ["O", 0.4376, 0.914, 0.2524], ["Ti", 0.9217, 0.9405, 0.3943], ["O", 0.544, 0.3166, 0.1332], ["O", 0.8398, 0.2863, 0.8383], ["O", 0.0138, 0.2262, 0.4174], ["Ti", 0.2215, 0.2888, 0.7062], ["O", 0.2404, 0.3965, 0.8255], ["O", 0.0811, 0.7009, 0.4624], ["O", 0.6036, 0.745, 0.8822], ["O", 0.2037, 0.4696, 0.392], ["O", 0.1383, 0.0514, 0.017], ["O", 0.9735, 0.4679, 0.5047], ["Ti", 0.1898, 0.1879, 0.0896], ["Mg", 0.0166, 0.5243, 0.6945], ["Ti", 0.5967, 0.3544, 0.3173], ["O", 0.0096, 0.4656, 0.8677], ["Ti", 0.6475, 0.4393, 0.0764], ["Ti", 0.7424, 0.46, 0.5815], ["O", 0.9597, 0.1413, 0.6423], ["Ti", 0.948, 0.0103, 0.7269], ["Ti", 0.3355, 0.6042, 0.6721], ["O", 0.9557, 0.6876, 0.6573], ["O", 0.7956, 0.3743, 0.0291], ["O", 0.3906, 0.2313, 0.6841], ["O", 0.3871, 0.6082, 0.5155], ["Ti", 0.1409, 0.4159, 0.9551], ["O", 0.4403, 0.1437, 0.909], ["O", 0.6037, 0.4404, 0.6663], ["O", 0.5009, 0.8916, 0.0431], ["O", 0.6697, 0.9825, 0.2168], ["Ti", 0.4857, 0.3707, 0.7412], ["Ti", 0.435, 0.2662, 0.0182], ["O", 0.9235, 0.9783, 0.2353], ["Ti", 0.4301, 0.8464, 0.8836], ["O", 0.0779, 0.3529, 0.663], ["O", 0.4325, 0.5322, 0.7865], ["O", 0.6902, 0.2257, 0.2964], ["Ti", 0.148, 0.1319, 0.3947], ["Mg", 0.7485, 0.6423, 0.3093], ["O", 0.8865, 0.6054, 0.9989], ["Mg", 0.7702, 0.1912, 0.7059], ["Ti", 0.1966, 0.0025, 0.8516], ["Ti", 0.7811, 0.0939, 0.2496], ["Ti", 0.0594, 0.5519, 0.3984], ["O", 0.8275, 0.4992, 0.7238], ["Ti", 0.3526, 0.4457, 0.4472], ["O", 0.3168, 0.0627, 0.3986], ["O", 0.0928, 0.984, 0.4007], ["Ti", 0.5131, 0.6002, 0.9183], ["Ti", 0.8415, 0.4523, 0.8844], ["Ti", 0.4886, 0.1014, 0.7601], ["O", 0.4622, 0.0408, 0.5882], ["Ti", 0.2947, 0.8861, 0.3571], ["O", 0.9691, 0.5796, 0.2638], ["O", 0.5176, 0.5539, 0.0672], ["O", 0.44, 0.293, 0.4196], ["O", 0.2957, 0.9101, 0.9667], ["O", 0.8085, 0.306, 0.5771], ["O", 0.7797, 0.0095, 0.7252], ["O", 0.0932, 0.9139, 0.7598], ["O", 0.2346, 0.8675, 0.5449], ["O", 0.3849, 0.7028, 0.931], ["O", 0.2805, 0.3238, 0.0381], ["O", 0.0556, 0.2798, 0.0167], ["O", 0.6004, 0.2116, 0.7395], ["O", 0.8178, 0.8246, 0.8794], ["O", 0.6894, 0.5436, 0.9259], ["Ti", 0.3839, 0.8856, 0.6053], ["O", 0.9529, 0.8893, 0.5747], ["O", 0.652, 0.4122, 0.4473], ["Ti", 0.7004, 0.8723, 0.7768], ["O", 0.4382, 0.8313, 0.4612], ["O", 0.6857, 0.4819, 0.2268], ["O", 0.1518, 0.1829, 0.2403], ["O", 0.0401, 0.774, 0.1004], ["O", 0.8354, 0.146, 0.0994], ["O", 0.8371, 0.794, 0.3944], ["O", 0.947, 0.0786, 0.8783], ["O", 0.5851, 0.7262, 0.3001], ["O", 0.7693, 0.6022, 0.4928], ["O", 0.7069, 0.7915, 0.6389], ["O", 0.4106, 0.7574, 0.7047], ["O", 0.1427, 0.5393, 0.0556], ["Ti", 0.8337, 0.7416, 0.5543], ["Ti", 0.0882, 0.7793, 0.6069], ["O", 0.5113, 0.3671, 0.9079], ["O", 0.3554, 0.1286, 0.1162], ["O", 0.1878, 0.154, 0.7947], ["O", 0.4517, 0.509, 0.3323], ["Ti", 0.7558, 0.7058, 0.9716], ["O", 0.7165, 0.754, 0.1182], ["Ti", 0.3566, 0.9658, 0.1159], ["Ti", 0.0124, 0.6263, 0.1067], ["Ti", 0.3815, 0.1655, 0.5081], ["Mg", 0.061, 0.9383, 0.1361], ["O", 0.1785, 0.6425, 0.6836], ["O", 0.2241, 0.2113, 0.5338], ["O", 0.3367, 0.4276, 0.6192], ["O", 0.3047, 0.727, 0.311], ["Ti", 0.9695, 0.2913, 0.553], ["O", 0.8169, 0.0544, 0.4133], ["O", 0.2243, 0.9266, 0.2105], ["Ti", 0.589, 0.8526, 0.1834], ["Ti", 0.444, 0.6761, 0.3694], ["O", 0.3369, 0.9649, 0.7651]]}, "structure_after_r2scan": {"lattice_angstrom": [[11.11, -0.031, 0.023], [-0.031, 11.104, -0.145], [0.023, -0.145, 11.345]], "sites_fractional": [["Ti", 0.8952, 0.229, 0.9927], ["O", 0.5582, 0.9529, 0.8059], ["O", 0.4344, 0.9066, 0.2463], ["Ti", 0.9234, 0.9405, 0.396], ["O", 0.5506, 0.3181, 0.1287], ["O", 0.8312, 0.2898, 0.8436], ["O", 0.0091, 0.1971, 0.426], ["Ti", 0.2224, 0.293, 0.7041], ["O", 0.2438, 0.3998, 0.8248], ["O", 0.073, 0.6854, 0.4678], ["O", 0.6046, 0.7409, 0.8795], ["O", 0.1927, 0.4597, 0.3904], ["O", 0.1423, 0.058, 0.0181], ["O", 0.9532, 0.4519, 0.4941], ["Ti", 0.1924, 0.1937, 0.0953], ["Mg", 0.022, 0.5302, 0.7012], ["Ti", 0.592, 0.3583, 0.318], ["O", 0.0137, 0.4624, 0.8662], ["Ti", 0.6511, 0.4449, 0.081], ["Ti", 0.7551, 0.457, 0.5719], ["O", 0.9587, 0.1466, 0.6586], ["Ti", 0.9491, 0.0201, 0.7531], ["Ti", 0.3371, 0.6014, 0.6679], ["O", 0.9528, 0.6925, 0.6634], ["O", 0.8062, 0.3796, 0.035], ["O", 0.3918, 0.2312, 0.681], ["O", 0.3813, 0.6064, 0.5087], ["Ti", 0.1428, 0.4187, 0.9569], ["O", 0.43, 0.1482, 0.9046], ["O", 0.6143, 0.4319, 0.6614], ["O", 0.5044, 0.8901, 0.0401], ["O", 0.6679, 0.9812, 0.2186], ["Ti", 0.4926, 0.3699, 0.7357], ["Ti", 0.4363, 0.2715, 0.0142], ["O", 0.9261, 0.9888, 0.2414], ["Ti", 0.433, 0.8412, 0.8815], ["O", 0.082, 0.3613, 0.6525], ["O", 0.4438, 0.5343, 0.7742], ["O", 0.6837, 0.2265, 0.3032], ["Ti", 0.1531, 0.1241, 0.3928], ["Mg", 0.7533, 0.6443, 0.311], ["O", 0.8895, 0.6075, 0.9939], ["Mg", 0.77, 0.1913, 0.7094], ["Ti", 0.2031, 0.0082, 0.8519], ["Ti", 0.7784, 0.093, 0.2609], ["Ti", 0.0457, 0.5399, 0.3957], ["O", 0.8346, 0.4972, 0.72], ["Ti", 0.3455, 0.4441, 0.4432], ["O", 0.3235, 0.0576, 0.3957], ["O", 0.1091, 0.9665, 0.3888], ["Ti", 0.5153, 0.5921, 0.9174], ["Ti", 0.8422, 0.454, 0.8774], ["Ti", 0.4863, 0.0994, 0.7591], ["O", 0.466, 0.0382, 0.5882], ["Ti", 0.2834, 0.8846, 0.3497], ["O", 0.9593, 0.5776, 0.2624], ["O", 0.5221, 0.5577, 0.0694], ["O", 0.4399, 0.2921, 0.4193], ["O", 0.2991, 0.9107, 0.963], ["O", 0.8048, 0.2953, 0.5749], ["O", 0.7813, 0.0097, 0.7318], ["O", 0.0908, 0.9189, 0.7699], ["O", 0.2303, 0.8645, 0.5505], ["O", 0.3847, 0.6962, 0.925], ["O", 0.2821, 0.3298, 0.0389], ["O", 0.0558, 0.2881, 0.028], ["O", 0.6001, 0.2107, 0.7451], ["O", 0.8203, 0.8286, 0.8807], ["O", 0.6918, 0.541, 0.9245], ["Ti", 0.3847, 0.8827, 0.6011], ["O", 0.9614, 0.8877, 0.5657], ["O", 0.6514, 0.4197, 0.4461], ["Ti", 0.7016, 0.8714, 0.7781], ["O", 0.4317, 0.8298, 0.4537], ["O", 0.6873, 0.4853, 0.2303], ["O", 0.1552, 0.1877, 0.2461], ["O", 0.0315, 0.7786, 0.1093], ["O", 0.8342, 0.154, 0.1128], ["O", 0.8397, 0.7961, 0.3904], ["O", 0.9409, 0.0915, 0.894], ["O", 0.5826, 0.7217, 0.296], ["O", 0.7771, 0.605, 0.4899], ["O", 0.7078, 0.7922, 0.6382], ["O", 0.4155, 0.7572, 0.6987], ["O", 0.1419, 0.5457, 0.0563], ["Ti", 0.8385, 0.7458, 0.554], ["Ti", 0.0883, 0.7787, 0.6055], ["O", 0.5077, 0.3776, 0.9065], ["O", 0.3595, 0.1341, 0.1169], ["O", 0.1848, 0.158, 0.7911], ["O", 0.4459, 0.5033, 0.3273], ["Ti", 0.7576, 0.7082, 0.9698], ["O", 0.7179, 0.7536, 0.1157], ["Ti", 0.3594, 0.9678, 0.1116], ["Ti", 0.008, 0.6284, 0.1095], ["Ti", 0.3857, 0.1629, 0.507], ["Mg", 0.0589, 0.946, 0.1345], ["O", 0.1792, 0.6404, 0.685], ["O", 0.2261, 0.2056, 0.5313], ["O", 0.3352, 0.4261, 0.6135], ["O", 0.2937, 0.723, 0.3078], ["Ti", 0.9684, 0.2807, 0.5561], ["O", 0.8076, 0.0478, 0.419], ["O", 0.2247, 0.9267, 0.1999], ["Ti", 0.5858, 0.8493, 0.1821], ["Ti", 0.4376, 0.6755, 0.3632], ["O", 0.3385, 0.9646, 0.7619]]}, "run_times": ["r²SCAN and HSE06 on the channel's crystal in our DFT code (8 atoms): 28 s on 16 vCPUs (AMD EPYC).", "melt and quench of the insulator on the channel with PET-MAD, 10 runs (245 atoms): 713 to 1,335 s each on 16 vCPUs (AMD EPYC, Intel Xeon).", "r²SCAN relaxation of the stack in our DFT code, 10 runs (245 atoms): 206 to 483 s each on 16 vCPUs (AMD EPYC, Intel Xeon).", "melt, quench and vibrations of the glass with PET-MAD, on its energy's gradient, 6 runs (107 atoms): 3,519 to 4,189 s each on 4 vCPUs (AMD EPYC).", "r²SCAN relaxation of the glass in our DFT code, 6 runs (107 atoms): 261 to 905 s each on 16 vCPUs (AMD EPYC, Intel Xeon).", "levels of the glass in our DFT code, once with HSE06 and twice with dielectric-dependent PBE0, 6 runs (107 atoms): 332 to 819 s each on 16 vCPUs (AMD EPYC, Intel Xeon)."]}